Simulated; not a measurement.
{"formula": "K6ZnS4", "space_group": "P6_3mc", "property": "electric field gradients and quadrupole couplings", "method": {"name": "r²SCAN+rVV10", "program": "dft", "known_error": "In our tests on 74 crystals, 83 quadrupole couplings of various elements lay typically 10% from the measured ones, and within 25% four times in five, though small ones can be far off."}, "notes": ["The gradients are for atoms at rest. Vzz is the tensor's principal value of largest size. A coupling is the size of eQVzz/h, for the isotope's tabulated quadrupole moment Q (Stone, IAEA, INDC(NDS)-0833, 2021). A site's number counts its element's sites in the structure's order.", "The remaining notes are on the crystal's structure and ground state.", "The gap in r²SCAN+rVV10 is typically 20 to 30% too narrow, by our tests."], "values": {"sites": {"K1": {"Vzz_1e21_V_per_m2": 2.05, "asymmetry": 0.68, "isotope": "39K", "quadrupole_coupling_size_MHz": 2.99, "highest_NQR_line_MHz": 1.61}, "K2": {"Vzz_1e21_V_per_m2": -2.09, "asymmetry": 0.1, "isotope": "39K", "quadrupole_coupling_size_MHz": 3.05, "highest_NQR_line_MHz": 1.53}, "Zn": {"Vzz_1e21_V_per_m2": 0.152, "asymmetry": 0.0, "Vzz_axis": "along c (towards a neighbouring S)", "isotope": "67Zn", "quadrupole_coupling_size_MHz": 0.449, "highest_NQR_line_MHz": 0.135}, "S1": {"Vzz_1e21_V_per_m2": 5.21, "asymmetry": 0.0, "isotope": "33S", "quadrupole_coupling_size_MHz": 8.74, "highest_NQR_line_MHz": 4.37}, "S2": {"Vzz_1e21_V_per_m2": 6.27, "asymmetry": 0.13, "isotope": "33S", "quadrupole_coupling_size_MHz": 10.5, "highest_NQR_line_MHz": 5.27}}}, "structure": {"cell": {"a": 9.741, "c": 7.548}, "sites": [["K", "6c", 0.1471, 0.8529, 0], ["K", "6c", 0.4731, 0.5269, 0.3189], ["Zn", "2b", "1/3", "2/3", 0.7032], ["S", "2b", "1/3", "2/3", 0.0221], ["S", "6c", 0.1977, 0.8023, 0.6048]], "relaxed_in": "r²SCAN+rVV10", "starting_structure": "a calculated one from the Materials Project"}, "ground_state": {"method": "r²SCAN+rVV10", "program": "dft", "energy_above_hull_meV_per_atom": 0, "magnetic_order": "none"}, "run_times": {"this_property": ["r²SCAN+rVV10 single point with electric field gradients (22 atoms, 80 k-points): 16 s on 16 vCPUs (Intel Xeon)."]}}